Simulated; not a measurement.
{"formula": "Mg3Zn3Al8", "space_group": "Immm", "property": "relaxed structure and formation energy", "method": {"name": "r²SCAN", "program": "dft", "known_error": "On alloys and other crystals with few anions or none in our tests, it missed measured formation enthalpies by 0.05 eV per atom and volumes by 1.5% on average. Its competing phases and elements may have used any of our builds. Put on one zero, their energies agreed within 0.13 meV per atom in nine of ten, but about one magnetic run in fifty ended in another state."}, "notes": ["A learned potential took the relaxation's first steps, and DFT finished it. No distortion of lower symmetry was looked for, except any that an order of spins or orbitals brings, so the crystal may be unstable against one.", "The hull is built from a list of measured and predicted phases of these elements, in the same method. Most of those were relaxed by a learned potential and then loosely by DFT, which in a few left the potential's cell as it was.", "The states at the Fermi level are averaged over about 0.1 eV.", "A label such as Mg1 counts that element's sites, in the structure's order.", "The formation energy is relative to hcp Mg, hcp Zn and fcc Al.", "Our list of phases has no other structure of this formula, so none was compared."], "values": {"formation_energy_eV_per_atom": 0.045, "energy_above_hull_meV_per_atom": 102, "cohesive_energy_eV_per_atom": 2.69, "band_gap_eV": 0.0, "states_at_fermi_level_per_eV_per_atom": 0.31, "unenhanced_sommerfeld_coefficient_mJ_per_K2_per_mol_of_atoms": 0.73, "density_g_per_cm3": 3.26, "volume_Å3_per_atom": 17.63, "magnetic_order": "none", "dimensions_of_bonding": 3, "is_polar": false, "nearest_neighbours_Å": {"Al–Al": 2.62, "Zn–Al": 2.64, "Zn–Zn": 2.66, "Mg–Al": 2.92, "Mg–Zn": 2.96}, "neighbours": {"Mg1": "12 Al (8 at 2.92 and 4 at 3.41 Å) and 2 Mg at 3.32 Å", "Mg2": "4 Zn (2 at 2.96 and 2 at 3.24 Å), 10 Al (4 at 3.04, 4 at 3.08 and 2 at 3.37 Å) and 1 Mg at 3.32 Å", "Zn1": "4 Zn at 2.66 Å, 4 Al at 2.71 Å and 4 Mg at 3.24 Å", "Zn2": "6 Al (2 at 2.64 and 4 at 2.75 Å), 2 Zn at 2.66 Å and 2 Mg at 2.96 Å", "Al1": "6 Al (3 at 2.67 to 2.68 and 3 at 3.29 to 3.40 Å), 3 Zn (1 at 2.71 and 2 at 2.75 Å) and 4 Mg (2 at 3.08, 1 at 3.37 and 1 at 3.41 Å)", "Al2": "5 Al (4 at 2.62 to 2.68 and 1 at 3.09 Å), 1 Zn at 2.64 Å and 4 Mg (2 at 2.92 and 2 at 3.04 Å)"}, "lowest_mixture_of_other_formulas": [{"formula": "Al", "share_of_atoms": 0.357}, {"formula": "MgAl2", "space_group": "P6_3/mmc", "share_of_atoms": 0.321, "formation_energy_eV_per_atom": -0.012, "structure_is_from": "the Materials Project"}, {"formula": "MgZn2", "space_group": "P6_3/mmc", "share_of_atoms": 0.321, "formation_energy_eV_per_atom": -0.165, "structure_is_from": "the Materials Project"}], "energy_above_that_mixture_meV_per_atom": 102}, "structure": {"cell": {"a": 4.204, "b": 10.143, "c": 11.575}, "sites": [["Mg", "2a", 0, 0, 0], ["Mg", "4i", 0, 0, 0.2867], ["Zn", "2d", 0.5, 0, 0.5], ["Zn", "4h", 0, 0.1605, 0.5], ["Al", "8l", 0, 0.2914, 0.1469], ["Al", "8l", 0, 0.371, 0.3664]], "relaxed_in": "r²SCAN", "before_relaxation": {"source": "a guess, made by putting other elements into a known structure and scaling its cell", "space_group": "Immm", "cell": {"a": 4.322, "b": 10.301, "c": 11.944}, "sites": [["Mg", "2a", 0, 0, 0], ["Mg", "4i", 0, 0, 0.2886], ["Zn", "2d", 0.5, 0, 0.5], ["Zn", "4h", 0, 0.1596, 0.5], ["Al", "8l", 0, 0.2876, 0.1449], ["Al", "8l", 0, 0.3707, 0.3602]]}}, "notes_on_the_results": {"notes": ["No moments survive from a start with parallel spins."]}, "run_times": {"relaxation_and_ground_state": ["The learned potential PET-MAD, first guess at the structure, which DFT may not use (14 atoms): 14 s on 4 vCPUs (AMD EPYC).", "r²SCAN single point, 3 runs (14 atoms): from 8 s (135 k-points, light settings) to 13 s (135 k-points, spin-polarised, light settings) on 4 vCPUs (AMD EPYC), summing to 33 s.", "r²SCAN single point (14 atoms, 375 k-points): 9 s on 16 vCPUs (AMD EPYC).", "r²SCAN relaxation, 2 runs (14 atoms): 12 s (375 k-points, 5 steps) and 16 s (160 k-points, 6 steps) on 16 vCPUs (AMD EPYC).", "r²SCAN single point with band energies (14 atoms, 192 k-points, bands at 166 k-points): 13 s on 16 vCPUs (AMD EPYC).", "Together these used 16 vCPU-minutes."]}}